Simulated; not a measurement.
{"formula": "W3O8", "space_group": "Cmmm", "property": "band gap", "method": {"name": "HSE06, without phonons or spin–orbit coupling", "program": "dft", "known_error": "In our tests HSE06 left no gap in two magnets that are measured to have one of about 1 eV or more."}, "notes": ["The calculation keeps the crystal's symmetry, so it could miss a gap that needs orbitals or charges to order, or atoms to pair.", "Spin–orbit coupling, which is left out, can open a gap in a partly filled 4d or 5d shell.", "An atomic sphere holds only a third to three quarters of a 4d or 5d ion's spin.", "The remaining notes are on the crystal's structure and ground state.", "The magnetic orders were compared without spin–orbit coupling, which is strong on W, and can change which is lowest.", "r²SCAN+U can choose the wrong magnetic order, or give one to a crystal that really has none.", "A U can give moments to a compound with one d electron that really has none, as it does the metal SrVO₃, and VO₂, whose ions really pair."], "caution": "Some of these results are doubtful; see the notes after them.", "structure": {"cell": {"a": 6.367, "b": 10.494, "c": 3.788}, "sites": [["W", "2a", 0, 0, 0], ["W", "4i", 0, 0.3156, 0], ["O", "2b", 0.5, 0, 0], ["O", "2d", 0, 0, 0.5], ["O", "4j", 0, 0.3102, 0.5], ["O", "8p", 0.1855, 0.1516, 0]], "relaxed_in": "r²SCAN+U (U = 3 eV on W)", "starting_structure": "a calculated one from the Materials Project"}, "values": {"band_gap_eV": 0.0, "sizes_of_the_largest_moments_within_atomic_spheres_μB": {"W": 0.45}}, "ground_state": {"method": "r²SCAN+U", "program": "dft", "energy_above_hull_meV_per_atom": 14, "band_gap_eV": 0.0, "band_gap_with_spin_orbit_eV": 0.0, "magnetic_order": "ferromagnetic"}, "notes_on_the_results": {"notes": ["Neither spin has a gap at the Fermi level in HSE06.", "HSE06's run for the gap ends with other moments than the ground state's: the net moment per formula unit goes from 2.00 to 1.03 μB.", "The remaining notes are on the crystal's structure and ground state.", "The crystal comes out as a metal with its U, which suits insulators: a U favours moments, and an order of charges or orbitals that would open a gap can be missed.", "A U works against bonds between atoms of Mo or W, and favours moments in their place: in our tests with r²SCAN, it removed the pairs of MoO₂'s measured structure, and took the real La₂Mo₂O₇ from 9 to 67 meV per atom above the hull. Here such atoms have moments and lie near enough to bond, so those moments, the structure and any gap may be false, and the crystal may seem more stable than it is."]}, "run_times": {"this_property": ["HSE06 single point with band energies, 2 runs (11 atoms, 147 k-points, bands at 13 k-points, spin-polarised): 5.7 to 6.0 min each on 16 vCPUs (AMD EPYC).", "PBEsol+U single point, 2 runs (11 atoms, 36 k-points, spin-polarised): 6 to 7 s each on 4 vCPUs (AMD EPYC).", "PBEsol+U search for the lowest filling of the orbitals (11 atoms, 36 k-points, spin-polarised, light settings): 22 s on 4 vCPUs (AMD EPYC).", "Together these used 3.2 vCPU-hours."]}}